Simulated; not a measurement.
{"formula": "Na2Ba3(CN2)4", "space_group": "P2_1/c", "property": "Bader charges", "method": {"name": "r²SCAN, with Bader's analysis of the density", "program": "our DFT code", "known_error": "In our tests on over 100 crystals, our DFT code's and VASP's mean charges of an element differed by 0.01 e in the median, and by about 0.3 e at most, in perchlorates, where our DFT code's match a calculation with all the electrons."}, "notes": ["Sites are numbered by element in the order of the structure's list, and are given only where an element's atoms differ by 0.05 e or more.", "A Bader charge is not an oxidation state: in a salt it's usually smaller, and in an alloy it also counts how the atoms share the space.", "Our own script averages the atoms' charges, and gives any maximum of the density on a bond between two like atoms of a non-metal or metalloid to those atoms.", "The remaining notes are on the crystal's structure and ground state.", "The gap in r²SCAN is typically 20 to 30% too narrow, by our tests."], "structure": {"cell": {"a": 6.296, "b": 10.047, "c": 17.782, "beta": 110.41}, "sites": [["Na", "4e", 0.1088, 0.0228, 0.67], ["Na", "4e", 0.3889, 0.5209, 0.831], ["Ba", "4e", 0.106, 0.6277, 0.3567], ["Ba", "4e", 0.2345, 0.1894, 0.4934], ["Ba", "4e", 0.4127, 0.6801, 0.6541], ["C", "2a", 0, 0, 0], ["C", "2b", 0.5, 0, 0], ["C", "4e", 0.0445, 0.222, 0.7996], ["C", "4e", 0.2563, 0.604, 0.0023], ["C", "4e", 0.4399, 0.1745, 0.1912], ["N", "4e", 0.0625, 0.6165, 0.5105], ["N", "4e", 0.0641, 0.6205, 0.7281], ["N", "4e", 0.1498, 0.1739, 0.3241], ["N", "4e", 0.2436, 0.5808, 0.0688], ["N", "4e", 0.2683, 0.6199, 0.9353], ["N", "4e", 0.3319, 0.2238, 0.6625], ["N", "4e", 0.3947, 0.0772, 0.9463], ["N", "4e", 0.4482, 0.5766, 0.276]], "relaxed_in": "r²SCAN", "starting_structure": "a calculated one from the Materials Project"}, "values": {"mean_charges_e": {"Na": 0.88, "Ba": 1.58, "C": 1.61, "N": -1.62}, "charges_of_unlike_sites_e": {"C1": 1.65, "C2": 1.65, "C3": 1.61, "C4": 1.61, "C5": 1.59}, "mean_basin_volumes_Å3": {"Na": 8.5, "Ba": 24.9, "C": 6.6, "N": 18.2}}, "ground_state": {"method": "r²SCAN", "program": "our DFT code", "energy_above_hull_meV_per_atom": 0, "magnetic_order": "none"}, "run_times": {"this_property": ["Our DFT code, r²SCAN single point with Bader charges (68 atoms, 40 k-points): 51 s on 16 vCPUs (AMD EPYC)."]}}